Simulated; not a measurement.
{"formula": "Rb2NaHoF6", "space_group": "I4/m", "property": "point defect", "of": {"defect": "F vacancy", "site": ["F", "4e", 0, 0, 0.2569]}, "method": {"name": "HSE06 supercell at one k-point, with the atoms held where r²SCAN left them after a search in PBEsol, and corrected for its size", "program": "VASP 6.6.1, with our DFT code for the band gap and the permittivities, and pydefect 0.10.1 for the correction", "known_error": "Seven anion vacancies' levels were 0.5 eV from measured ones on average."}, "notes": ["The remaining notes are on the crystal's structure and ground state.", "Ho is calculated as trivalent, with its 4f electrons held in the core, so their moment and levels are left out. Its PAW file is pslibrary's, regenerated with an added f projector that was set by agreement with VASP.", "The gap in r²SCAN is usually too narrow, but the 4f levels that are left out, above all Pr's and Tb's, can really lie inside a wide gap, and make the real one narrower still."], "caution": "Some of these results are doubtful; see the notes after them.", "structure": {"cell": {"a": 6.21, "c": 8.842}, "sites": [["Rb", "4d", 0, 0.5, 0.25], ["Na", "2a", 0, 0, 0], ["Ho", "2b", 0, 0, 0.5], ["F", "4e", 0, 0, 0.2569], ["F", "8h", 0.2311, 0.2824, 0]], "relaxed_in": "r²SCAN", "starting_structure": "a calculated one from the Materials Project"}, "values": {"host_band_gap_eV": 8.89, "stable_charges": [1, 0, -1], "transition_levels": [{"charges": "+1/0", "above_valence_band_eV": 7.19, "below_conduction_band_eV": 1.7}, {"charges": "0/-1", "above_valence_band_eV": 8.44, "below_conduction_band_eV": 0.45}]}, "ground_state": {"method": "r²SCAN", "program": "our DFT code", "energy_above_hull_meV_per_atom": 0, "magnetic_order_without_4f_moments": "none"}, "notes_on_the_results": {"notes": ["Charges from +1 to −1 were calculated, in a supercell of 60 atoms whose images lie 10.8 Å apart. There, at one mean-value k-point, away from Γ, VASP relaxed eight defect structures with PBEsol, and then, with r²SCAN, the best at each charge that the defect held. A relaxation stops, often at its first step in the second functional, once it is predicted to gain under 4 meV more in the first or 8 meV in the second, and that gain is counted. One that runs out of steps may have up to 50 meV left. The size correction (after Kumagai and Oba) uses a static permittivity of 8.1 to 9.1 by axis. Of two sites it is on the one that is lowest at a charge of +1, by 0.05 eV in PBEsol. Its other charges were started only there, and on another site its levels may differ.", "VASP then ran HSE06 on three of the defect's structures and on the perfect cell, with the atoms held. Those are the states that were stable in r²SCAN or might become so, and the hybrid hasn't tested any other charge. The valence-band top is the perfect cell's highest level, moved by r²SCAN's step from its k-point to the true top, and the gap of 8.9 eV is HSE06's by our DFT code. The 4f electrons of Ho are held in the core, so any band edge, level or trapping that they would bring is left out.", "As the Fermi level rises through the gap, the defect's charge goes from +1 to 0, then −1. (+1/0) lies 7.19 eV above the valence-band top and 1.70 eV below the conduction-band bottom. (0/−1) lies 8.44 eV above the valence-band top and 0.45 eV below the conduction-band bottom.", "Counting from the valence-band top, the study from r²SCAN's energies, in the same gap, has (+1/0) at 7.03 eV; (0/−1) at 8.52 eV.", "At a charge of +1, its nearest Ho (at first 2.15 Å away) moves about 0.15 Å outwards, and its nearest Na (at first 2.27 Å away) moves about 0.15 Å outwards. At a charge of 0, with one unpaired electron and 54% of the atoms' spin on one Ho, its nearest Ho (at first 2.15 Å away) moves by under 0.05 Å on average, and its nearest Na (at first 2.27 Å away) moves by under 0.05 Å on average. At a charge of −1, its nearest Ho (at first 2.15 Å away) moves about 0.1 Å inwards, and its nearest Na (at first 2.27 Å away) moves about 0.15 Å inwards.", "HSE06 often makes so wide a gap too narrow, by a few tenths of an eV or, in the widest, by over 2 eV, so levels may lie further from one edge or both than is given, and one just inside the true gap may be missed."]}, "run_times": {"this_property": ["Our DFT code, r²SCAN single point (10 atoms, 4×4×4 k-mesh): 11 s on 4 vCPUs (Intel Xeon).", "Our DFT code, HSE06 single point with band energies (10 atoms, 3×3×3 k-mesh, bands at 3 k-points): 26 s on 16 vCPUs (Intel Xeon).", "Our DFT code, r²SCAN single point with band energies (10 atoms, 5×5×5 k-mesh, bands at 4 k-points): 11 s on 4 vCPUs (Intel Xeon).", "Our DFT code, r²SCAN DFPT Γ-point phonons, permittivity and Born charges with their ground state (10 atoms, 4×4×4 k-mesh): 1.8 min on 16 vCPUs (AMD EPYC).", "pydefect, finite-size charge corrections, 9 runs: 2 to 3 s each on 4 vCPUs, summing to 22 s.", "Its runs, timed or not, include those on the perfect crystal, and the semilocal search for the defect's structures."]}}